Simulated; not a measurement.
{"step": "CCN* → C2* + N*", "face": "MnP-type RhSi(011)", "about": "Part of a survey of atoms and small clusters of C, B, Si and P, some with N or O, which a precursor or co-reactant might leave in the thermal atomic layer deposition of RhSi on itself. The slab was cut from the crystal at rev-vdW-DF2's lattice (a = 5.570, b = 3.107, c = 6.393 Å), and is 7.0 Å thick, with its lowest 50% of atoms held and Si outermost. In rev-vdW-DF2 it had the lowest surface energy of 38 endings of 9 low-index faces that aren't polar, each in its smallest cell, at chemical potentials midway between those of the film's equilibria with its two neighbouring solids. In rev-vdW-DF2's tests of this slab with Cl, CO and an adatom, a finer k-mesh than the energies' moved an energy of adsorption by up to 0.02 eV (1.2%), and more held layers by 0.05 eV (3.8%), where the percentages are of those energies' mean size. The film is taken to be this form of the crystal, though it may grow in another, or be amorphous.", "method": "Plane-wave PAW DFT in our DFT code. rev-vdW-DF2 made the structures and vibrations, from starts that learned potentials proposed, and r²SCAN+rVV10, optB88-vdW and RPBE are single points on those structures. optB88-vdW is close kin to rev-vdW-DF2, so their agreement shows little, and RPBE has no dispersion, so it binds large fragments too weakly. A star marks what is adsorbed. Each fragment is alone in its cell on a clean face, where a film that grows is crowded and rough. Energies are electronic, with no zero-point energy unless they say so. The slab is Rh48Si48, with its lowest 48 atoms held, in a cell of 1.58 nm² by 22.5 Å, with a dipole correction. Its k-mesh is 2×2 shifted for structures and 2×2 shifted for energies, which are extrapolated from a Gaussian smearing of 0.2 eV. Each energy had a search for lower electronic states. rev-vdW-DF2's also tested for a magnet, and the other methods have spin only where it found one. Wavenumbers are with the slab held still, so by the reduced mass the stretch of a bond to one of its atoms is too low, by up to about half where that atom is much the lighter. Reactants and products are each at their lowest found, and apart, from runs that aren't among those timed here. Atoms count as bonded within 1.22 times the sum of their covalent radii plus 0.1 Å, and hollows of different stacking aren't told apart.", "search": "The learned potential PET-MAD began 18 scans and 40 guesses with the bonds half made, and refined the lowest, which it also tried at 24 other places. Another learned potential climbed from 32 copies of the lowest tops. DFT tried 1 of the lowest paths, and a lower one may exist. Moves between sites and conformers are taken to be faster than the step. One calculator jumped between all these structures, which is the likely cause of any warning on its trajectory's energy.", "known_errors": ["Against 15 barriers of small molecules on Ru, Rh, Ir and NiAl, derived from measurements (three are those of functionals that match molecular beams, one of them RPBE), the mean absolute error was 0.41 eV (46% of the mean size) in rev-vdW-DF2, 0.50 (55%) in r²SCAN+rVV10, 0.35 (39%) in optB88-vdW and 0.16 (18%) in RPBE. On average rev-vdW-DF2 put the 7 from the gas 0.56 eV (77%) too low, the 5 splittings on the surface 0.29 eV (31%) too low and the 3 recombinations 0.28 eV (22%) too high. In rev-vdW-DF2, 29 differences between them of over 0.2 eV (0.87 on average) were 58% off, and 86% had the right sign. So rev-vdW-DF2 missed our pass mark (0.2 eV and 25%, with differences under 50% off and 85% right in sign). RPBE met it. Trends between faces are barely tested. No measured case had a halogen, a precursor or a large ligand, or was on Mo or a silicide.", "No measured case had B, Si, P, a bare cluster or a C–C scission, and the error in an energy of formation grows with each atom.", "A random 162 steps were searched again on PET-MAD alone, about three times as hard and from another seed. In rev-vdW-DF2 its top was over 0.1 eV lower (about 14% of a typical barrier) in 24, and that much higher in 11. Only 10 of the lower ones were converged saddles that lead to the products, and those were at most 0.5 eV lower.", "As a test of the program alone, VASP made r²SCAN+rVV10 single points on the same structures for 1099 steps of smaller fragments without spin. Its barriers differed from our DFT code's by a mean 0.004 eV (0.6% of their mean size), and by at most 0.03."], "outcome": "The top is a saddle that was converged on DFT's forces, with a negative curvature along its mode. DFT relaxations from its two sides gave the structures before and after it. Those could stop at 0.05 eV/Å, so either may be a shelf and no true minimum.", "top_above_the_reactants_eV": {"rev-vdW-DF2": 2.46, "r²SCAN+rVV10": 2.59, "optB88-vdW": 2.46, "RPBE": 2.59, "range": "0.13 eV, 5% of their mean size (0.13 eV without RPBE)"}, "reaction_energy_eV": {"rev-vdW-DF2": 1.33, "r²SCAN+rVV10": 1.24, "optB88-vdW": 1.3, "RPBE": 1.29, "range": "0.09 eV, 7% of their mean size (0.09 eV without RPBE)", "signs": "agree"}, "rates": {"about": "By transition-state theory, at kT/h over the highest in free energy of the top and the two sides, with no tunnelling, diffusion or count of equivalent paths. Where two fragments meet, a constant is per site, and is to be multiplied by both coverages. The adsorbate's atoms vibrate harmonically on a rigid slab, with imaginary modes and those under 50 cm⁻¹ raised to that, which understates the entropy of what is loosely bound.", "°C": [200, 300, 400], "forward": {"rev-vdW-DF2_zero_point_change_to_the_top_eV": -0.06, "rev-vdW-DF2_prefactor_over_the_top_at_300_°C_per_s": "4.9e+12", "log10_rate_constant_per_s": {"rev-vdW-DF2": [-12.9, -8.4, -5.2], "r²SCAN+rVV10": [-14.3, -9.6, -6.2], "optB88-vdW": [-12.9, -8.4, -5.2], "RPBE": [-14.4, -9.6, -6.3], "range": [1.5, 1.2, 1.1], "range_without_RPBE": [1.4, 1.2, 1.0]}}, "backward": {"rev-vdW-DF2_zero_point_change_to_the_top_eV": -0.01, "rev-vdW-DF2_prefactor_over_the_top_at_300_°C_per_s": "4.5e+12", "log10_rate_constant_per_s": {"rev-vdW-DF2": [0.7, 2.8, 4.3], "r²SCAN+rVV10": [-1.6, 0.9, 2.7], "optB88-vdW": [0.5, 2.6, 4.1], "RPBE": [-1.1, 1.3, 3.0], "range": [2.3, 1.9, 1.6], "range_without_RPBE": [2.3, 1.9, 1.6]}}}, "in_rev-vdW-DF2": {"apart": {"CCN*": "C to 2 Rh and 1 Si; N to 1 Si", "C2*": "C to 2 Rh and 1 Si (×2)", "N*": "N to 2 Rh and 2 Si"}, "along_the_path": {"before": {"eV_against_the_top_on_the_structures_mesh": -1.66, "parting_C2–N3_Å": 1.25, "bonded": "C to 1 Rh and 1 Si; C to 1 Rh; N to 1 Rh and 1 Si"}, "top": {"eV_against_the_top_on_the_structures_mesh": 0.0, "parting_C2–N3_Å": 2.05, "bonded": "C to 1 Rh and 1 Si; C to 2 Rh; N to 2 Rh and 1 Si"}, "after": {"eV_against_the_top_on_the_structures_mesh": -0.31, "parting_C2–N3_Å": 2.69, "bonded": "C to 1 Rh and 1 Si; C to 2 Rh; N to 2 Rh and 1 Si"}}, "at_the_top": {"bonds_to_the_slab_Å": {"C1–Si(s)": [1.82], "C1–Rh(s)": [2.4], "C2–Rh(s)": [1.96, 2.46], "N3–Si(s)": [1.76], "N3–Rh(s)": [2.12, 2.24]}, "own_bonds_Å": {"C1–C2": 1.29}, "bader_charge_e": -2.18, "bader_charges_e": {"C1": -0.78, "C2": -0.2, "N3": -1.19}, "work_function_eV": {"clean": 4.84, "with_it": 5.05}, "d_band_centre_of_the_bonded_atoms_when_clean_eV": -2.06, "largest_move_of_a_slab_atom_Å": 0.38, "wavenumbers_cm-1": "327i 260 324 342 368 422 567 609 1673", "structure_Å": "C1 0.00 0.00 1.27; C2 1.19 -0.39 0.98; N3 1.84 -2.34 0.90; Rh(s) 0.49 1.22 -0.75; Si(s) -1.51 0.05 0.25; Rh(s) 2.51 -0.68 -0.44; Rh(s) 0.99 -3.29 -0.79; Si(s) 3.38 -2.98 0.34"}}, "run_times": ["a search for a fragment's poses with the learned potential PET-MAD (99 atoms): 449 s on 16 vCPUs (AMD EPYC).", "a search for a step's saddles with the learned potential PET-MAD (99 atoms): 490 s on 16 vCPUs (AMD EPYC).", "rev-vdW-DF2 search for a saddle and its ends in our DFT code, with the learned potential PET-MAD choosing the steps (99 atoms): 647 s on 16 vCPUs (Intel Xeon).", "rev-vdW-DF2 relaxation of a slab in our DFT code (96 atoms): 34 s on 16 vCPUs (AMD EPYC).", "rev-vdW-DF2 single point on a slab in our DFT code, with a search for lower electronic states, 3 runs (96 to 99 atoms): 20 to 244 s each on 16 vCPUs (AMD EPYC).", "r²SCAN+rVV10 single point on a slab in our DFT code, with a search for lower electronic states, 2 runs (96 to 99 atoms): 98 to 157 s each on 16 vCPUs (AMD EPYC).", "optB88-vdW single point on a slab in our DFT code, with a search for lower electronic states, 2 runs (96 to 99 atoms): 34 to 36 s each on 16 vCPUs (AMD EPYC).", "RPBE single point on a slab in our DFT code, with a search for lower electronic states, 2 runs (96 to 99 atoms): 19 to 140 s each on 16 vCPUs (AMD EPYC, Intel Xeon).", "searches for saddles and their ends with a learned potential, and not DFT (99 atoms): 8 s on one shared H100.", "rev-vdW-DF2 force constants of an adsorbate by finite differences in our DFT code (99 atoms): 369 s on 16 vCPUs (AMD EPYC)."]}